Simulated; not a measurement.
{"formula": "Na2Ba4Ru2O11", "space_group": "Amm2", "property": "band gap", "method": {"name": "HSE06, without phonons or spin–orbit coupling", "program": "dft", "known_error": "In our one test on a magnet of a 4d or 5d metal HSE06's gap was about 2 eV wider than the measured one, and in 44 magnetic insulators of 3d metals it missed by 0.7 eV on average."}, "notes": ["Whether the gap is direct is judged in the zone of the magnetic cell, which is twice as large as the crystal's primitive cell and folds its bands.", "The remaining notes are on the crystal's structure and ground state.", "r²SCAN can choose the wrong magnetic order, or give one to a crystal that really has none."], "caution": "Some of these results are doubtful; see the notes after them.", "values": {"band_gap_eV": 1.35, "gap_type": "direct", "least_direct_gap_eV": 1.35}, "structure": {"cell": {"a": 8.628, "b": 8.145, "c": 8.251}, "sites": [["Na", "2a", 0, 0, 0], ["Na", "2b", 0.5, 0, 0.4757], ["Ba", "8f", 0.222, 0.2447, 0.2519], ["Ru", "2a", 0, 0, 0.5055], ["Ru", "2b", 0.5, 0, 0.991], ["O", "2a", 0, 0, 0.2719], ["O", "2a", 0, 0, 0.7318], ["O", "2b", 0.5, 0, 0.2069], ["O", "4c", 0.2319, 0, 0.508], ["O", "4c", 0.2761, 0, 0.988], ["O", "4d", 0, 0.2307, 0.4975], ["O", "4e", 0.5, 0.1962, 0.8882]], "relaxed_in": "r²SCAN", "starting_structure": "a guess, made by putting other elements into another crystal's structure, and relaxing or resizing it with learned potentials"}, "ground_state": {"method": "r²SCAN", "program": "dft", "energy_above_hull_meV_per_atom": 0, "band_gap_eV": 0.17, "magnetic_order": "antiferromagnetic"}, "notes_on_the_results": {"notes": ["HSE06 can hold up moments and open a false gap in a compound of a 4d or 5d metal that is really a metal, as many ruthenates and molybdates are.", "The remaining notes are on the crystal's structure and ground state.", "The ground state leaves out spin–orbit coupling, which is strong on Ru, and can change or remove the moments, and with them the order and any gap."]}, "run_times": {"this_property": ["HSE06 single point with band energies (38 atoms, 3×3×3 k-mesh, bands at 9 k-points, spin-polarised): 3.4 min on 32 vCPUs (Intel Xeon)."]}}